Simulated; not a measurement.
{"formula": "Y4Se3S", "space_group": "Cmmm", "property": "orbital make-up of the electronic states", "method": {"name": "r²SCAN, with Löwdin's projections of the states", "program": "our DFT code", "known_error": "In our tests on 61 crystals, our DFT code and VASP agreed within 0.05 eV on a centre and 1 point on a share nine times in ten, but another choice of orbitals often changes a share by 10 to 60% of itself, and typically moves a centre by 0.1 eV, or by 0.3 for an early metal's d and 0.7 for a metal's p."}, "notes": ["Our DFT code projects the states on free atoms' orbitals, made orthogonal by Löwdin's method, and our own script averages over energy, so counts and shares are approximate.", "A shell's centre is the mean energy of the middle 80% of its filled states, over all its element's atoms, and its marks are the means around their 10% and 90% points. Its count includes its share of the bonds, so a formally empty shell has one too.", "Energies are from the Fermi level, and states are counted down to −17 eV. A shell may have gaps between its marks, so its centre is a mean and needn't be a level. Weight in a distant band can pull a mark far out, and the centre too.", "Densities of states are of both spins, and are converged to about 5%, except beside narrow peaks and in dips. Those at the Fermi level are averaged over about 0.1 eV, so beside a steep edge they take in its tail.", "The rest of the states lies in shells that aren't named, such as most elements' outer s, or in no orbital, as between the atoms. Most metals' empty p shells aren't projected on, so their neighbours' counts and shares take in part of that weight.", "The d shell of Y is wide enough to take in part of the neighbours' states, so its weight in the filled states and at the Fermi level can be too high.", "These states are calculated without spin–orbit coupling, which would split Se 4p."], "values": {"filled_shells": {"Y 4d": {"electrons_per_atom": 2.2, "centre_eV": null, "lower_mark_eV": null, "upper_mark_eV": -0.4}, "Se 4p": {"electrons_per_atom": 4.6, "centre_eV": -5.11, "lower_mark_eV": -6.4, "upper_mark_eV": -4.1}, "S 3p": {"electrons_per_atom": 4.5, "centre_eV": -5.81, "lower_mark_eV": -6.7, "upper_mark_eV": -4.9}}, "states_at_the_fermi_level_per_eV_per_atom": 0.37, "mean_states_per_eV_per_atom_in_ranges_from_the_fermi_level": {"−1.5 to 0 eV": 0.3, "−0.3 to 0 eV": 0.39, "0 to 0.3 eV": 0.43, "0 to 1.5 eV": 0.61}, "shares_at_the_fermi_level_percent": {"Y 4d": 84, "Se 4p": 6, "S 3p": 1, "the rest": 8}, "states_at_the_fermi_level_per_eV_per_atom_of_its_element": {"Y 4d": 0.63, "Se 4p": 0.064, "S 3p": 0.04}}, "structure": {"cell": {"a": 8.084, "b": 11.429, "c": 4.032}, "sites": [["Y", "4g", 0.2279, 0, 0], ["Y", "4j", 0, 0.2371, 0.5], ["Se", "2c", 0.5, 0, 0.5], ["Se", "4e", 0.25, 0.25, 0], ["S", "2d", 0, 0, 0.5]], "relaxed_in": "r²SCAN", "starting_structure": "a calculated one from the Alexandria database"}, "ground_state": {"method": "r²SCAN", "program": "our DFT code", "energy_above_hull_meV_per_atom": 5, "magnetic_order": "none"}, "notes_on_the_results": {"notes": ["Part of Y 4d lies far down, among the s bands, which pull its lower mark down to −11.0 eV, and can pull its centre too, which comes out at −3.82 eV, so neither is given as a value.", "Within 1.5 eV of the Fermi level the density of states, per eV and atom and averaged over about 0.1 eV, is highest (0.92) at the upper end of that range. Within 1.5 eV of the Fermi level it is lowest (0.15) at the lower end of that range."]}, "run_times": {"this_property": ["Our DFT code, r²SCAN single point with density of states (8 atoms, 324 k-points, 1,600-point k-mesh for the density of states): 22 s on 16 vCPUs (AMD EPYC)."]}}